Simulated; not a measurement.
{"formula": "C8H6ClNO2", "space_group": "P2_12_12_1", "property": "electric field gradients and quadrupole couplings", "method": {"name": "r²SCAN+rVV10", "program": "dft", "known_error": "In our tests on 74 crystals, 83 quadrupole couplings of various elements lay typically 10% from the measured ones, and within 25% four times in five, though small ones can be far off."}, "notes": ["The gradients are for atoms at rest. Vzz is the tensor's principal value of largest size. A coupling is the size of eQVzz/h, for the isotope's tabulated quadrupole moment Q (Stone, IAEA, INDC(NDS)-0833, 2021). A site's number counts its element's sites in the structure's order.", "Our tests had no ²H, and no ¹⁴N in a molecule. Where water or a CH₃, NH₃ or NH₄ group turns, a measured coupling is an average, and can be far smaller.", "The remaining notes are on the crystal's structure and ground state.", "In a crystal of molecules, the gap in r²SCAN+rVV10 was typically 35 to 45% narrower than by G₀W₀ in our tests."], "caution": "Some of these results are doubtful; see the notes after them.", "values": {"sites": {"C1": {"Vzz_1e21_V_per_m2": -2.97, "asymmetry": 0.62}, "C2": {"Vzz_1e21_V_per_m2": 1.77, "asymmetry": 0.16}, "C3": {"Vzz_1e21_V_per_m2": -2.4, "asymmetry": 0.33}, "C4": {"Vzz_1e21_V_per_m2": 3.57, "asymmetry": 0.49}, "C5": {"Vzz_1e21_V_per_m2": 2.35, "asymmetry": 0.23}, "C6": {"Vzz_1e21_V_per_m2": 4.2, "asymmetry": 0.35}, "C7": {"Vzz_1e21_V_per_m2": 2.22, "asymmetry": 0.19}, "C8": {"Vzz_1e21_V_per_m2": -3.21, "asymmetry": 0.92}, "H1": {"Vzz_1e21_V_per_m2": 2.88, "asymmetry": 0.08, "isotope": "2H", "quadrupole_coupling_size_MHz": 0.199, "highest_NQR_line_MHz": 0.153}, "H2": {"Vzz_1e21_V_per_m2": 2.86, "asymmetry": 0.08, "isotope": "2H", "quadrupole_coupling_size_MHz": 0.198, "highest_NQR_line_MHz": 0.152}, "H3": {"Vzz_1e21_V_per_m2": 2.6, "asymmetry": 0.09, "isotope": "2H", "quadrupole_coupling_size_MHz": 0.179, "highest_NQR_line_MHz": 0.139}, "H4": {"Vzz_1e21_V_per_m2": 2.69, "asymmetry": 0.2, "isotope": "2H", "quadrupole_coupling_size_MHz": 0.186, "highest_NQR_line_MHz": 0.149}, "H5": {"Vzz_1e21_V_per_m2": 2.66, "asymmetry": 0.09, "isotope": "2H", "quadrupole_coupling_size_MHz": 0.184, "highest_NQR_line_MHz": 0.142}, "H6": {"Vzz_1e21_V_per_m2": 2.88, "asymmetry": 0.07, "isotope": "2H", "quadrupole_coupling_size_MHz": 0.199, "highest_NQR_line_MHz": 0.153}, "O1": {"Vzz_1e21_V_per_m2": -13.6, "asymmetry": 0.43, "isotope": "17O", "quadrupole_coupling_size_MHz": 8.43, "highest_NQR_line_MHz": 2.45}, "O2": {"Vzz_1e21_V_per_m2": 17.7, "asymmetry": 0.91, "isotope": "17O", "quadrupole_coupling_size_MHz": 11.0, "highest_NQR_line_MHz": 2.94}, "N": {"Vzz_1e21_V_per_m2": -6.19, "asymmetry": 0.43, "isotope": "14N", "quadrupole_coupling_size_MHz": 3.06, "highest_NQR_line_MHz": 2.62}, "Cl": {"Vzz_1e21_V_per_m2": 35.1, "asymmetry": 0.12, "Vzz_axis": "towards a neighbouring C", "isotope": "35Cl", "quadrupole_coupling_size_MHz": 69.4, "highest_NQR_line_MHz": 34.8}}}, "structure": {"cell": {"a": 4.426, "b": 7.693, "c": 20.942}, "sites": [["C", "4a", 0.0365, 0.1943, 0.1083], ["C", "4a", 0.0738, 0.8892, 0.1349], ["C", "4a", 0.0519, 0.5523, 0.3545], ["C", "4a", 0.1352, 0.2647, 0.7896], ["C", "4a", 0.1273, 0.9901, 0.5486], ["C", "4a", 0.2039, 0.8863, 0.3207], ["C", "4a", 0.2489, 0.173, 0.0603], ["C", "4a", 0.2157, 0.1294, 0.5863], ["H", "4a", -0.0019, 0.2789, 0.3368], ["H", "4a", -0.0352, 0.0095, 0.5107], ["H", "4a", 0.0119, 0.9219, 0.2901], ["H", "4a", 0.1312, 0.5315, 0.7869], ["H", "4a", 0.1436, 0.0031, 0.8237], ["H", "4a", 0.1838, 0.7156, 0.532], ["O", "4a", 0.0581, 0.7418, 0.7522], ["O", "4a", 0.1012, 0.8514, 0.384], ["N", "4a", 0.2241, 0.4233, 0.8083], ["Cl", "4a", 0.0574, 0.3321, 0.5721]], "relaxed_in": "r²SCAN+rVV10", "starting_structure": "a measured one from the Crystallography Open Database"}, "ground_state": {"method": "r²SCAN+rVV10", "program": "dft", "energy_above_hull_meV_per_atom": 279, "magnetic_order": "none"}, "notes_on_the_results": {"notes": ["Among the atoms of Cl, Vzz lies along 4 different directions.", "By Löwdin's projections, Cl's p orbital along the axis of Vzz holds 1.27 electrons, and the two across it 1.94 each on average. These counts move charge from anions to cations, so they compare only between sites with like neighbours, and to about 0.03 electron. In our tests such counts followed large changes of a gradient, but not always those of about 10%.", "Where the asymmetry is near 1, Vzz's sign and axis say little."]}, "run_times": {"this_property": ["r²SCAN+rVV10 single point with electric field gradients (72 atoms, 56 k-points): 32 s on 16 vCPUs (AMD EPYC).", "r²SCAN+rVV10 single point (72 atoms, 56 k-points): 73 s on 16 vCPUs (Intel Xeon).", "Together these used 28 vCPU-minutes."]}}